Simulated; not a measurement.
{"material": "amorphous SiO₂/largely crystalline HfO₂ with an oxide layer of 75% Ba and 25% Ca", "family": "dipole layers between amorphous silica and largely crystalline hafnia", "design": {"dopant": "Ca", "codopant": "Ba", "share": 75}, "added_cations_1e14_per_cm2": {"Ba": 5.44, "Ca": 1.81}, "method": "Learned potentials made this structure. NEP89 quenched the two films, and PET-MAD relaxed them, and then, with every mass set to 25 u, melted the middle of the stack at 5000 K, held it at 3200 K for 4.5 ps, cooled it to 1400 K in 9 ps and then to 100 K, and relaxed it. r²SCAN at 500 eV (PAW, Γ point, dipole correction) then relaxed it for up to 12 steps, towards 0.12 eV/Å. Atoms tagged 0 stayed where the potentials put them, and those tagged 2 moved as one body. The undoped stacks' and crystalline oxides' values were calculated beforehand in the DFT code, with the same PAW files. A threshold shift is the vacuum step of a blank, which is the same stack with a layer of HfO₂, less this stack's.", "check_against_measurements": "This method missed its check: for six elements, differences between mean shifts were 0.32 V off, where 0.25 was allowed and predicting no change gives 0.44. That supports a large change's direction, and not its size. The other quantities are unchecked. No measured shift was compared for Ba. No measured shift was compared for Ca.", "limits": "There is no silicon channel, gate metal or fixed charge, and the layer was put at the interface by hand. The potentials have no explicit long-range electrostatics. PET-MAD's energies favour large dipoles more than r²SCAN's do, so it probably exaggerates differences between layers. The slab's free faces can set its gap. The melt's height is fixed by an assumed volume for each oxide, which the added thickness mostly repeats.", "note": "This is one small glass. Its step scatters from glass to glass by 0.6 to 1.2 V, depending on the layer, so only the mean of many is a prediction. A state's shares are as the DFT code divides it among the atoms, and another division would give other shares.", "zero_of_the_shifts": "The blank only adds HfO₂ to HfO₂, which should shift nothing, yet its vacuum step lies 0.26 ± 0.05 V from that of the stack with no layer, for an unknown cause. So the zero of these shifts is unsure by about that much, and those from the blank were mostly more negative than the measured ones.", "threshold_shift_of_all_cells_V": {"mean": -1.33, "standard_error": 0.085, "cells": 128, "mean_from_the_stack_with_no_layer": -1.065}, "r2SCAN": {"vacuum_step_hafnia_less_silica_eV": 0.076, "slab_gap_eV": 3.611, "highest_filled_state_shares": {"O": 0.94, "Si": 0.0, "Hf": 0.04, "Ba": 0.0, "Ca": 0.01}, "lowest_empty_state_shares": {"O": 0.65, "Si": 0.15, "Hf": 0.03, "Ba": 0.13, "Ca": 0.05}, "threshold_shift_V": -1.736, "largest_force_left_eV_per_angstrom": 0.153, "dopants": {"Ba": {"effective_coordination_number": 5.54, "oxygen_bond_angstrom": 2.708, "share_of_its_oxygens_on_Si": 0.7, "share_of_its_oxygens_on_Hf": 0.33}, "Ca": {"effective_coordination_number": 4.14, "oxygen_bond_angstrom": 2.293, "share_of_its_oxygens_on_Si": 0.62, "share_of_its_oxygens_on_Hf": 0.38}}, "Si_O_Si_bridges": 42, "oxygens_on_one_Si": 12, "O_O_bonds": 0}, "structure_from_the_learned_potentials": {"cell_angstrom": [10.5, 10.5, 29.0], "elements": "O O O O O O Si O O O O Si O Si O O O O O O Si Si O O O Si O O Si Si O O Si O O O Si Si O O O Si O Si O Si O O O O O Si Si Si O O Si Si O Si O Si O Si O O O Si O O O Si O Hf Hf O O Hf O Hf Hf O O Hf O O Hf O O O O O Hf Hf Hf O O O O O O Hf O Hf O O O Hf O Hf O Hf Hf Hf O O Hf O O O O O O Hf O O O O O O O O Hf O O O Hf Hf O O Hf Hf O O Ba O Ca O Ba Ca Ba Ba O O Ba O Ba O O O", "tags": "0111001010010010101010111001010000101100101101000110011100100100110111011222112211222222211111112221222212221112211111212111122211211221212221111111111111111111", "positions_angstrom": [[5.513, 0.102, 5.319], [9.591, 0.856, 9.673], [0.086, 6.495, 12.423], [6.458, 6.701, 9.654], [1.048, 9.253, 6.083], [4.401, 6.578, 8.207], [4.323, 3.707, 9.468], [0.268, 1.223, 5.278], [5.537, 9.204, 12.088], [9.171, 1.807, 7.264], [7.974, 6.078, 5.15], [4.785, 2.376, 12.109], [6.774, 4.021, 6.128], [9.333, 6.546, 7.892], [5.141, 6.039, 13.046], [2.059, 8.61, 8.396], [7.834, 8.262, 11.082], [5.366, 3.629, 8.21], [9.183, 6.652, 9.495], [2.837, 3.448, 8.77], [5.249, 7.573, 9.086], [8.251, 4.642, 5.928], [4.908, 2.522, 10.442], [7.94, 5.571, 11.579], [6.253, 2.332, 12.692], [6.03, 10.327, 8.333], [4.247, 4.987, 6.165], [6.532, 10.479, 9.886], [10.263, 1.562, 8.417], [2.61, 8.596, 9.909], [8.074, 7.434, 7.337], [4.642, 2.486, 5.911], [9.298, 1.867, 5.644], [9.106, 3.44, 5.206], [7.815, 0.058, 12.161], [2.879, 0.58, 5.818], [8.199, 10.232, 13.785], [1.324, 6.126, 11.531], [4.71, 0.629, 7.792], [7.489, 8.835, 5.223], [3.825, 1.072, 12.348], [4.408, 0.924, 6.202], [1.654, 7.504, 10.639], [2.33, 0.834, 11.718], [7.22, 0.104, 7.28], [4.136, 5.189, 12.171], [5.75, 8.758, 8.096], [9.016, 5.047, 7.318], [2.831, 7.26, 6.262], [1.872, 2.164, 10.867], [2.404, 10.048, 10.619], [1.318, 0.357, 6.198], [1.547, 7.996, 6.989], [1.556, 3.379, 9.823], [1.323, 0.389, 12.85], [1.251, 4.784, 10.581], [7.268, 7.373, 5.904], [4.265, 6.544, 6.585], [9.351, 9.111, 13.689], [5.257, 3.793, 6.597], [1.049, 0.831, 7.735], [7.253, 8.312, 15.848], [5.643, 7.14, 5.943], [7.098, 10.354, 5.668], [2.699, 5.975, 12.403], [4.157, 8.19, 10.112], [0.276, 7.023, 7.272], [6.808, 9.594, 11.3], [6.987, 9.5, 14.656], [0.24, 3.051, 8.95], [8.124, 0.929, 5.006], [7.842, 6.694, 10.482], [0.838, 2.179, 18.216], [0.477, 1.872, 23.563], [0.478, 7.127, 23.562], [5.73, 3.025, 23.985], [0.417, 10.097, 18.132], [5.754, 3.27, 18.376], [9.231, 8.276, 23.986], [9.228, 9.712, 22.458], [0.516, 0.844, 19.808], [9.411, 9.921, 20.301], [2.222, 8.274, 23.988], [7.477, 7.128, 23.566], [7.477, 0.623, 21.977], [3.977, 0.622, 21.975], [2.228, 4.461, 22.465], [5.728, 8.276, 23.994], [9.228, 5.834, 23.935], [6.772, 1.531, 17.939], [5.633, 9.96, 20.368], [9.002, 7.088, 19.595], [5.639, 8.498, 18.79], [2.311, 8.982, 18.135], [7.348, 0.748, 19.747], [5.817, 8.533, 16.628], [7.481, 3.349, 22.17], [3.978, 5.874, 21.98], [0.481, 5.865, 21.982], [5.715, 3.638, 16.393], [0.479, 3.34, 22.172], [3.977, 7.125, 23.566], [5.725, 0.585, 23.932], [2.226, 9.71, 22.456], [3.987, 4.703, 18.296], [0.477, 8.589, 22.163], [2.23, 5.832, 23.936], [5.729, 4.465, 22.46], [3.689, 7.495, 18.644], [4.008, 0.872, 19.892], [9.28, 4.699, 20.341], [5.727, 9.713, 22.462], [9.231, 4.463, 22.464], [7.391, 5.822, 19.803], [5.702, 4.614, 20.274], [0.583, 4.704, 18.349], [2.321, 3.45, 18.8], [7.455, 9.476, 18.719], [2.226, 3.022, 23.993], [4.159, 10.01, 18.343], [3.978, 3.348, 22.176], [9.431, 3.006, 16.38], [2.256, 5.02, 20.291], [4.179, 5.977, 19.882], [3.848, 2.159, 18.22], [9.226, 0.582, 23.93], [3.978, 8.596, 22.177], [0.477, 0.616, 21.978], [9.137, 1.834, 19.562], [7.243, 6.83, 15.171], [7.476, 5.875, 21.982], [0.815, 7.62, 18.734], [9.389, 8.759, 18.543], [9.228, 3.024, 23.99], [5.726, 5.834, 23.934], [8.666, 8.575, 16.628], [7.478, 1.879, 23.559], [0.314, 6.002, 19.852], [7.477, 8.596, 22.175], [2.226, 0.58, 23.928], [3.976, 1.875, 23.561], [9.489, 3.364, 18.227], [2.207, 10.019, 20.152], [5.749, 7.231, 20.399], [7.615, 3.469, 14.768], [8.596, 1.122, 14.422], [5.426, 5.877, 16.39], [4.319, 4.991, 10.501], [3.973, 8.266, 13.57], [8.64, 6.95, 13.35], [5.034, 0.636, 16.198], [10.258, 9.424, 11.29], [7.608, 4.228, 18.459], [2.464, 9.346, 16.244], [7.847, 2.609, 10.647], [6.44, 6.592, 18.19], [0.364, 0.601, 15.56], [5.708, 1.988, 20.134], [2.274, 2.134, 20.301], [3.94, 3.648, 12.678]]}, "structure_after_r2SCAN": {"cell_angstrom": [10.5, 10.5, 29.0], "elements": "O O O O O O Si O O O O Si O Si O O O O O O Si Si O O O Si O O Si Si O O Si O O O Si Si O O O Si O Si O Si O O O O O Si Si Si O O Si Si O Si O Si O Si O O O Si O O O Si O Hf Hf O O Hf O Hf Hf O O Hf O O Hf O O O O O Hf Hf Hf O O O O O O Hf O Hf O O O Hf O Hf O Hf Hf Hf O O Hf O O O O O O Hf O O O O O O O O Hf O O O Hf Hf O O Hf Hf O O Ba O Ca O Ba Ca Ba Ba O O Ba O Ba O O O", "tags": "0111001010010010101010111001010000101100101101000110011100100100110111011222112211222222211111112221222212221112211111212111122211211221212221111111111111111111", "positions_angstrom": [[5.513, 0.102, 5.319], [9.598, 0.833, 9.647], [0.125, 6.598, 12.263], [6.49, 6.633, 9.621], [1.048, 9.253, 6.083], [4.401, 6.578, 8.207], [4.333, 3.715, 9.482], [0.268, 1.223, 5.278], [5.562, 9.282, 12.24], [9.171, 1.807, 7.264], [7.974, 6.078, 5.15], [4.771, 2.354, 12.084], [6.774, 4.021, 6.128], [9.333, 6.546, 7.892], [5.056, 5.997, 13.192], [2.059, 8.61, 8.396], [7.776, 8.267, 11.055], [5.366, 3.629, 8.21], [9.184, 6.668, 9.498], [2.837, 3.448, 8.77], [5.302, 7.548, 9.073], [8.251, 4.642, 5.928], [4.904, 2.516, 10.437], [7.973, 5.61, 11.651], [6.199, 2.264, 12.743], [6.03, 10.327, 8.333], [4.247, 4.987, 6.165], [6.435, 10.458, 9.888], [10.263, 1.562, 8.417], [2.722, 8.624, 9.864], [8.074, 7.434, 7.337], [4.642, 2.486, 5.911], [9.298, 1.867, 5.644], [9.106, 3.44, 5.206], [7.866, 0.131, 11.901], [2.879, 0.58, 5.818], [8.478, 10.614, 13.446], [1.388, 6.153, 11.459], [4.71, 0.629, 7.792], [7.489, 8.835, 5.223], [3.804, 1.059, 12.307], [4.408, 0.924, 6.202], [1.82, 7.536, 10.643], [2.35, 0.824, 11.597], [7.22, 0.104, 7.28], [4.112, 5.166, 12.241], [5.75, 8.758, 8.096], [9.016, 5.047, 7.318], [2.831, 7.26, 6.262], [1.851, 2.21, 10.872], [2.508, 10.122, 10.441], [1.318, 0.357, 6.198], [1.547, 7.996, 6.989], [1.555, 3.403, 9.798], [1.379, 0.228, 12.678], [1.266, 4.842, 10.485], [7.268, 7.373, 5.904], [4.265, 6.544, 6.585], [9.5, 9.374, 13.432], [5.257, 3.793, 6.597], [1.049, 0.831, 7.735], [7.334, 8.791, 15.46], [5.643, 7.14, 5.943], [7.098, 10.354, 5.668], [2.657, 5.904, 12.43], [4.258, 8.212, 10.118], [0.276, 7.023, 7.272], [6.754, 9.606, 11.309], [7.332, 10.211, 14.537], [0.234, 3.047, 8.947], [8.124, 0.929, 5.006], [7.842, 6.692, 10.514], [0.984, 2.58, 17.643], [0.628, 2.275, 22.991], [0.629, 7.53, 22.989], [5.881, 3.428, 23.413], [0.563, 10.494, 17.571], [5.911, 3.682, 17.847], [9.383, 8.68, 23.414], [9.38, 10.115, 21.885], [0.663, 1.254, 19.257], [9.562, 10.34, 19.742], [2.374, 8.678, 23.415], [7.628, 7.531, 22.994], [7.628, 1.026, 21.405], [4.128, 1.026, 21.402], [2.379, 4.864, 21.892], [5.879, 8.679, 23.422], [9.379, 6.237, 23.363], [6.964, 1.953, 17.385], [5.768, 10.381, 19.8], [9.153, 7.483, 19.091], [5.74, 8.931, 18.258], [2.441, 9.376, 17.619], [7.505, 1.142, 19.188], [5.882, 9.053, 16.159], [7.632, 3.752, 21.598], [4.129, 6.277, 21.407], [0.632, 6.269, 21.41], [5.815, 3.972, 15.852], [0.63, 3.743, 21.6], [4.128, 7.528, 22.994], [5.876, 0.988, 23.359], [2.378, 10.113, 21.884], [4.118, 5.118, 17.712], [0.629, 8.993, 21.591], [2.382, 6.236, 23.364], [5.88, 4.868, 21.888], [3.794, 7.926, 18.16], [4.146, 1.29, 19.332], [9.436, 5.077, 19.746], [5.878, 10.116, 21.89], [9.383, 4.866, 21.891], [7.518, 6.257, 19.221], [5.863, 5.007, 19.697], [0.726, 5.114, 17.765], [2.468, 3.863, 18.238], [7.602, 9.871, 18.184], [2.377, 3.425, 23.42], [4.259, 10.44, 17.789], [4.129, 3.751, 21.603], [9.571, 3.402, 15.85], [2.407, 5.41, 19.719], [4.346, 6.378, 19.309], [3.996, 2.576, 17.663], [9.378, 0.985, 23.358], [4.13, 8.999, 21.605], [0.628, 1.019, 21.406], [9.291, 2.25, 19.023], [7.18, 7.382, 14.681], [7.628, 6.278, 21.41], [0.955, 8.012, 18.197], [9.55, 9.136, 18.04], [9.379, 3.427, 23.418], [5.877, 6.237, 23.362], [8.786, 8.761, 16.208], [7.629, 2.282, 22.987], [0.465, 6.384, 19.296], [7.628, 9.0, 21.603], [2.378, 0.983, 23.356], [4.128, 2.278, 22.988], [9.622, 3.786, 17.714], [2.339, 10.42, 19.59], [5.909, 7.636, 19.856], [7.725, 3.836, 14.32], [9.038, 1.601, 13.563], [5.467, 6.182, 15.728], [4.321, 4.983, 10.548], [3.575, 8.568, 13.507], [8.864, 7.207, 13.344], [5.186, 1.127, 15.61], [10.279, 9.339, 11.022], [7.754, 4.677, 17.849], [2.609, 9.637, 15.69], [8.035, 2.545, 10.868], [6.457, 6.976, 17.631], [0.589, 1.202, 15.183], [5.858, 2.396, 19.562], [2.41, 2.542, 19.733], [3.909, 3.602, 12.678]]}, "run_times": ["melt and quench of 2 cells with the learned potential PET-MAD, 64 runs (160 atoms): 2,040 to 4,809 s each on 4 vCPUs (AMD EPYC, Intel Xeon).", "r²SCAN relaxation, 128 runs (160 atoms): 93 to 1,182 s each on 16 vCPUs (AMD EPYC, Intel Xeon).", "HSE06 single point, 4 runs (160 atoms): 399 to 710 s each on 16 vCPUs (AMD EPYC, Intel Xeon)."]}